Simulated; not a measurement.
{"formula": "SrAg8Al4", "space_group": "I4/mmm", "property": "electric field gradients and quadrupole couplings", "method": {"name": "r²SCAN", "program": "dft", "known_error": "In our tests on 74 crystals, 83 quadrupole couplings of various elements lay typically 10% from the measured ones, and within 25% four times in five, though small ones can be far off."}, "notes": ["The gradients are for atoms at rest. Vzz is the tensor's principal value of largest size. A coupling is the size of eQVzz/h, for the isotope's tabulated quadrupole moment Q (Stone, IAEA, INDC(NDS)-0833, 2021). A site's number counts its element's sites in the structure's order."], "caution": "Some of these results are doubtful; see the notes after them.", "values": {"sites": {"Sr": {"Vzz_1e21_V_per_m2": 0.8, "asymmetry": 0.0, "isotope": "87Sr", "quadrupole_coupling_size_MHz": 5.91, "highest_NQR_line_MHz": 0.985}, "Ag1": {"Vzz_1e21_V_per_m2": -3.49, "asymmetry": 0.99}, "Ag2": {"Vzz_1e21_V_per_m2": -4.01, "asymmetry": 0.03}, "Al": {"Vzz_1e21_V_per_m2": -0.64, "asymmetry": 0.71, "Vzz_axis": "at 65° to its shortest bond (to Al)", "isotope": "27Al", "quadrupole_coupling_size_MHz": 2.28, "highest_NQR_line_MHz": 0.632}}}, "structure": {"cell": {"a": 9.383, "c": 5.37}, "sites": [["Sr", "2a", 0, 0, 0], ["Ag", "8i", 0.3464, 0, 0], ["Ag", "8j", 0.2787, 0.5, 0], ["Al", "8f", 0.25, 0.25, 0.25]], "relaxed_in": "r²SCAN", "starting_structure": "a calculated one from the Open Quantum Materials Database"}, "ground_state": {"method": "r²SCAN", "program": "dft", "energy_above_hull_meV_per_atom": 0, "magnetic_order": "none"}, "notes_on_the_results": {"notes": ["At Al, a coarser mesh of k-points changes the gradient by 13%.", "By Löwdin's projections, Al's p orbital along the axis of Vzz holds 0.95 electrons, and the two across it 0.91 each on average. These counts move charge from anions to cations, so they compare only between sites with like neighbours, and to about 0.03 electron. In our tests an imbalance of under 0.2 electron followed the gradient poorly.", "At Sr, Ag1 and Ag2, a coarser mesh of k-points may change the gradient by up to a quarter, or by 0.04 × 10²¹ V/m² where it is small.", "Where the asymmetry is near 1, Vzz's sign and axis say little."]}, "run_times": {"this_property": ["r²SCAN single point with electric field gradients (13 atoms, 768 k-points): 13 s on 16 vCPUs (AMD EPYC).", "r²SCAN single point with electric field gradients (13 atoms, 360 k-points): 22 s on 4 vCPUs (AMD EPYC).", "r²SCAN single point (13 atoms, 360 k-points): 32 s on 4 vCPUs (AMD EPYC).", "Together these used 7.1 vCPU-minutes."]}}